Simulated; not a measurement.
{"series": "Core levels after adsorption of ZrCp(NMe2)3 on monoclinic HfO₂(-111)", "what_changes": "how the surface is ended", "about": "These values are gathered from the members' own records, and the series may have further members that aren't given here. A pair of members is compared in the methods that have both. The methods disagree on it if two put it in opposite orders, each by more than any stated margin, and it's otherwise too close to tell if one is within that margin. Signs are counted likewise. A percentage is null where the mean size is within the margin. Agreement between methods doesn't show that they're right.", "quantities": [{"quantity": "Zr 3d5/2 binding energy from the clean face's vacuum level, in eV", "methods_and_checks": ["Plane-wave PAW DFT in VASP 6.6.1, as the difference of total energies with and without a core hole, corrected on a surface for the hole's periodic images. Each functional takes the same structure, which r²SCAN+rVV10 in our DFT code relaxed, mostly from a learned potential's proposal. Each element's binding energies are tied to one measured line, so the functionals' agreement on their size shows little, and it's their changes between members that test them. The runs have a frozen core, and on our test molecules r²SCAN's 2p shifts of Al, Si, P and S were on average 6 to 7% larger than all-electron PySCF's, by up to 0.6 eV, and some metals' were off by as large a share or more. A small shift whose initial- and final-state parts nearly cancel can be off by a larger one. A member with unlike atoms of an element gives the sort that its note names. Unless the quantity names an element, that atom can be of another element from one member to the next, as the one that binds comes first. Outside metals each face has its own zero, its vacuum level, so a change of binding energy between faces includes that of their potentials, and spectra wouldn't show it as it stands. Members can differ in their site and coverage, and their own records have the known errors."], "members": [{"member": "bare monoclinic HfO₂(-111)", "note": "3d5/2 of Zr in ZrCp(NMe2)3, bonded to 3 N and 5 C, and to 2 O of the surface; its sort is unchecked against measurements", "r²SCAN": 186.22, "HSE06": 186.17, "PBEsol": 185.92}, {"member": "fluorinated monoclinic HfO₂(-111), with 18.3 F per nm²", "note": "3d5/2 of Zr in ZrCp(NMe2)3, bonded to 3 N and 5 C, and to F of the surface; its own record has a doubt; its sort is unchecked against measurements", "r²SCAN": 187.47, "HSE06": 187.44, "PBEsol": 187.13}, {"member": "hydroxylated monoclinic HfO₂(-111), with 2.3 terminal OH and 2.3 bridging OH per nm²", "note": "3d5/2 of Zr in ZrCp(NMe2)3, bonded to 3 N and 5 C; its sort is unchecked against measurements", "r²SCAN": 186.18, "HSE06": 186.13, "PBEsol": 185.88}], "agreement": {"margin": 0.1, "all methods": {"on_each_member's_sign": {"agree": 3, "disagree": 0}, "on_each_pair's_order": {"agree": 2, "disagree": 0, "too_close_to_tell": 1}}, "HSE06 against r²SCAN": {"on_each_member's_sign": {"agree": 3, "disagree": 0}, "on_each_pair's_order": {"agree": 2, "disagree": 0, "too_close_to_tell": 1}, "mean_difference": -0.0433, "mean_absolute_difference_as_percent_of_the_mean_size": 0.0, "mean_absolute_difference_in_changes_between_members_as_percent_of_their_mean_size": 1.6}, "PBEsol against r²SCAN": {"on_each_member's_sign": {"agree": 3, "disagree": 0}, "on_each_pair's_order": {"agree": 2, "disagree": 0, "too_close_to_tell": 1}, "mean_difference": -0.313, "mean_absolute_difference_as_percent_of_the_mean_size": 0.2, "mean_absolute_difference_in_changes_between_members_as_percent_of_their_mean_size": 3.1}}}, {"quantity": "shift from free ZrCp(NMe2)3's Zr bonded to 3 N and 5 C, in eV", "methods_and_checks": ["Plane-wave PAW DFT in VASP 6.6.1, as the difference of total energies with and without a core hole, corrected on a surface for the hole's periodic images. Each functional takes the same structure, which r²SCAN+rVV10 in our DFT code relaxed, mostly from a learned potential's proposal. Each element's binding energies are tied to one measured line, so the functionals' agreement on their size shows little, and it's their changes between members that test them. The runs have a frozen core, and on our test molecules r²SCAN's 2p shifts of Al, Si, P and S were on average 6 to 7% larger than all-electron PySCF's, by up to 0.6 eV, and some metals' were off by as large a share or more. A small shift whose initial- and final-state parts nearly cancel can be off by a larger one. A member with unlike atoms of an element gives the sort that its note names. Unless the quantity names an element, that atom can be of another element from one member to the next, as the one that binds comes first. Outside metals each face has its own zero, its vacuum level, so a change of binding energy between faces includes that of their potentials, and spectra wouldn't show it as it stands. Members can differ in their site and coverage, and their own records have the known errors."], "members": [{"member": "bare monoclinic HfO₂(-111)", "note": "3d5/2 of Zr in ZrCp(NMe2)3, bonded to 3 N and 5 C, and to 2 O of the surface; counted from free ZrCp(NMe2)3's Zr bonded to 3 N and 5 C; its sort is unchecked against measurements", "r²SCAN": 0.76, "HSE06": 0.77, "PBEsol": 0.73}, {"member": "fluorinated monoclinic HfO₂(-111), with 18.3 F per nm²", "note": "3d5/2 of Zr in ZrCp(NMe2)3, bonded to 3 N and 5 C, and to F of the surface; counted from free ZrCp(NMe2)3's Zr bonded to 3 N and 5 C; its own record has a doubt; its sort is unchecked against measurements", "r²SCAN": 2.01, "HSE06": 2.05, "PBEsol": 1.94}, {"member": "hydroxylated monoclinic HfO₂(-111), with 2.3 terminal OH and 2.3 bridging OH per nm²", "note": "3d5/2 of Zr in ZrCp(NMe2)3, bonded to 3 N and 5 C; counted from free ZrCp(NMe2)3's Zr bonded to 3 N and 5 C; its sort is unchecked against measurements", "r²SCAN": 0.72, "HSE06": 0.73, "PBEsol": 0.69}], "agreement": {"margin": 0.1, "all methods": {"on_each_member's_sign": {"agree": 3, "disagree": 0}, "on_each_pair's_order": {"agree": 2, "disagree": 0, "too_close_to_tell": 1}}, "HSE06 against r²SCAN": {"on_each_member's_sign": {"agree": 3, "disagree": 0}, "on_each_pair's_order": {"agree": 2, "disagree": 0, "too_close_to_tell": 1}, "mean_difference": 0.02, "mean_absolute_difference_as_percent_of_the_mean_size": 1.7, "mean_absolute_difference_in_changes_between_members_as_percent_of_their_mean_size": 2.3}, "PBEsol against r²SCAN": {"on_each_member's_sign": {"agree": 3, "disagree": 0}, "on_each_pair's_order": {"agree": 2, "disagree": 0, "too_close_to_tell": 1}, "mean_difference": -0.0433, "mean_absolute_difference_as_percent_of_the_mean_size": 3.7, "mean_absolute_difference_in_changes_between_members_as_percent_of_their_mean_size": 3.1}}}, {"quantity": "N 1s binding energy from the clean face's vacuum level, in eV", "methods_and_checks": ["Plane-wave PAW DFT in VASP 6.6.1, as the difference of total energies with and without a core hole, corrected on a surface for the hole's periodic images. Each functional takes the same structure, which r²SCAN+rVV10 in our DFT code relaxed, mostly from a learned potential's proposal. Each element's binding energies are tied to one measured line, so the functionals' agreement on their size shows little, and it's their changes between members that test them. The runs have a frozen core, and on our test molecules r²SCAN's 2p shifts of Al, Si, P and S were on average 6 to 7% larger than all-electron PySCF's, by up to 0.6 eV, and some metals' were off by as large a share or more. A small shift whose initial- and final-state parts nearly cancel can be off by a larger one. A member with unlike atoms of an element gives the sort that its note names. Unless the quantity names an element, that atom can be of another element from one member to the next, as the one that binds comes first. Outside metals each face has its own zero, its vacuum level, so a change of binding energy between faces includes that of their potentials, and spectra wouldn't show it as it stands. Members can differ in their site and coverage, and their own records have the known errors."], "members": [{"member": "bare monoclinic HfO₂(-111)", "note": "1s of N in ZrCp(NMe2)3, bonded to 2 C and Zr, and to Hf of the surface; the mean of 1 at 402.89 and 1 at 403.20 in r²SCAN; its sort is unchecked against measurements", "r²SCAN": 403.05, "HSE06": 403.12, "PBEsol": 403.21}, {"member": "fluorinated monoclinic HfO₂(-111), with 18.3 F per nm²", "note": "1s of N in ZrCp(NMe2)3, bonded to 2 C and Zr, and to Hf of the surface; its own record has a doubt; its sort is unchecked against measurements", "r²SCAN": 405.41, "HSE06": 405.58, "PBEsol": 405.45}, {"member": "hydroxylated monoclinic HfO₂(-111), with 2.3 terminal OH and 2.3 bridging OH per nm²", "note": "1s of N in ZrCp(NMe2)3, bonded to 2 C and Zr, and to Hf of the surface; its sort is unchecked against measurements", "r²SCAN": 403.09, "HSE06": 403.2, "PBEsol": 403.22}], "agreement": {"margin": 0.1, "all methods": {"on_each_member's_sign": {"agree": 3, "disagree": 0}, "on_each_pair's_order": {"agree": 2, "disagree": 0, "too_close_to_tell": 1}}, "HSE06 against r²SCAN": {"on_each_member's_sign": {"agree": 3, "disagree": 0}, "on_each_pair's_order": {"agree": 2, "disagree": 0, "too_close_to_tell": 1}, "mean_difference": 0.117, "mean_absolute_difference_as_percent_of_the_mean_size": 0.0, "mean_absolute_difference_in_changes_between_members_as_percent_of_their_mean_size": 4.2}, "PBEsol against r²SCAN": {"on_each_member's_sign": {"agree": 3, "disagree": 0}, "on_each_pair's_order": {"agree": 2, "disagree": 0, "too_close_to_tell": 1}, "mean_difference": 0.11, "mean_absolute_difference_as_percent_of_the_mean_size": 0.0, "mean_absolute_difference_in_changes_between_members_as_percent_of_their_mean_size": 5.1}}}, {"quantity": "shift from free ZrCp(NMe2)3's N bonded to 2 C and Zr, in eV", "methods_and_checks": ["Plane-wave PAW DFT in VASP 6.6.1, as the difference of total energies with and without a core hole, corrected on a surface for the hole's periodic images. Each functional takes the same structure, which r²SCAN+rVV10 in our DFT code relaxed, mostly from a learned potential's proposal. Each element's binding energies are tied to one measured line, so the functionals' agreement on their size shows little, and it's their changes between members that test them. The runs have a frozen core, and on our test molecules r²SCAN's 2p shifts of Al, Si, P and S were on average 6 to 7% larger than all-electron PySCF's, by up to 0.6 eV, and some metals' were off by as large a share or more. A small shift whose initial- and final-state parts nearly cancel can be off by a larger one. A member with unlike atoms of an element gives the sort that its note names. Unless the quantity names an element, that atom can be of another element from one member to the next, as the one that binds comes first. Outside metals each face has its own zero, its vacuum level, so a change of binding energy between faces includes that of their potentials, and spectra wouldn't show it as it stands. Members can differ in their site and coverage, and their own records have the known errors."], "members": [{"member": "bare monoclinic HfO₂(-111)", "note": "1s of N in ZrCp(NMe2)3, bonded to 2 C and Zr, and to Hf of the surface; the mean of 1 at 0.10 and 1 at 0.41 in r²SCAN; counted from free ZrCp(NMe2)3's N bonded to 2 C and Zr (the mean of 3 such atoms, at 402.79 eV in r²SCAN, which lie from 402.59 to 402.92); its sort is unchecked against measurements", "HSE06": 0.31, "PBEsol": 0.22}, {"member": "fluorinated monoclinic HfO₂(-111), with 18.3 F per nm²", "note": "1s of N in ZrCp(NMe2)3, bonded to 2 C and Zr, and to Hf of the surface; counted from free ZrCp(NMe2)3's N bonded to 2 C and Zr (the mean of 3 such atoms, at 402.79 eV in r²SCAN, which lie from 402.59 to 402.92); its own record has a doubt; its sort is unchecked against measurements", "r²SCAN": 2.61, "HSE06": 2.77, "PBEsol": 2.46}, {"member": "hydroxylated monoclinic HfO₂(-111), with 2.3 terminal OH and 2.3 bridging OH per nm²", "note": "1s of N in ZrCp(NMe2)3, bonded to 2 C and Zr, and to Hf of the surface; counted from free ZrCp(NMe2)3's N bonded to 2 C and Zr (the mean of 3 such atoms, at 402.79 eV in r²SCAN, which lie from 402.59 to 402.92); its sort is unchecked against measurements", "HSE06": 0.39, "PBEsol": 0.23}]}, {"quantity": "C 1s binding energy from the clean face's vacuum level, in eV", "methods_and_checks": ["Plane-wave PAW DFT in VASP 6.6.1, as the difference of total energies with and without a core hole, corrected on a surface for the hole's periodic images. Each functional takes the same structure, which r²SCAN+rVV10 in our DFT code relaxed, mostly from a learned potential's proposal. Each element's binding energies are tied to one measured line, so the functionals' agreement on their size shows little, and it's their changes between members that test them. The runs have a frozen core, and on our test molecules r²SCAN's 2p shifts of Al, Si, P and S were on average 6 to 7% larger than all-electron PySCF's, by up to 0.6 eV, and some metals' were off by as large a share or more. A small shift whose initial- and final-state parts nearly cancel can be off by a larger one. A member with unlike atoms of an element gives the sort that its note names. Unless the quantity names an element, that atom can be of another element from one member to the next, as the one that binds comes first. Outside metals each face has its own zero, its vacuum level, so a change of binding energy between faces includes that of their potentials, and spectra wouldn't show it as it stands. Members can differ in their site and coverage, and their own records have the known errors."], "members": [{"member": "bare monoclinic HfO₂(-111)", "note": "1s of C in ZrCp(NMe2)3, bonded to 3 H and N, and to Hf of the surface; its sort is unchecked against measurements", "r²SCAN": 290.95, "HSE06": 291.01, "PBEsol": 290.87}, {"member": "fluorinated monoclinic HfO₂(-111), with 18.3 F per nm²", "note": "1s of C in ZrCp(NMe2)3, bonded to 3 H and N; its own record has a doubt; its sort is unchecked against measurements", "r²SCAN": 292.21, "HSE06": 292.3, "PBEsol": 292.07}, {"member": "hydroxylated monoclinic HfO₂(-111), with 2.3 terminal OH and 2.3 bridging OH per nm²", "note": "1s of C in ZrCp(NMe2)3, bonded to 3 H and N; its sort is unchecked against measurements", "r²SCAN": 290.87, "HSE06": 290.89, "PBEsol": 290.82}], "agreement": {"margin": 0.1, "all methods": {"on_each_member's_sign": {"agree": 3, "disagree": 0}, "on_each_pair's_order": {"agree": 2, "disagree": 0, "too_close_to_tell": 1}}, "HSE06 against r²SCAN": {"on_each_member's_sign": {"agree": 3, "disagree": 0}, "on_each_pair's_order": {"agree": 2, "disagree": 0, "too_close_to_tell": 1}, "mean_difference": 0.0567, "mean_absolute_difference_as_percent_of_the_mean_size": 0.0, "mean_absolute_difference_in_changes_between_members_as_percent_of_their_mean_size": 5.2}, "PBEsol against r²SCAN": {"on_each_member's_sign": {"agree": 3, "disagree": 0}, "on_each_pair's_order": {"agree": 2, "disagree": 0, "too_close_to_tell": 1}, "mean_difference": -0.09, "mean_absolute_difference_as_percent_of_the_mean_size": 0.0, "mean_absolute_difference_in_changes_between_members_as_percent_of_their_mean_size": 6.7}}}, {"quantity": "shift from free ZrCp(NMe2)3's C bonded to 3 H and N, in eV", "methods_and_checks": ["Plane-wave PAW DFT in VASP 6.6.1, as the difference of total energies with and without a core hole, corrected on a surface for the hole's periodic images. Each functional takes the same structure, which r²SCAN+rVV10 in our DFT code relaxed, mostly from a learned potential's proposal. Each element's binding energies are tied to one measured line, so the functionals' agreement on their size shows little, and it's their changes between members that test them. The runs have a frozen core, and on our test molecules r²SCAN's 2p shifts of Al, Si, P and S were on average 6 to 7% larger than all-electron PySCF's, by up to 0.6 eV, and some metals' were off by as large a share or more. A small shift whose initial- and final-state parts nearly cancel can be off by a larger one. A member with unlike atoms of an element gives the sort that its note names. Unless the quantity names an element, that atom can be of another element from one member to the next, as the one that binds comes first. Outside metals each face has its own zero, its vacuum level, so a change of binding energy between faces includes that of their potentials, and spectra wouldn't show it as it stands. Members can differ in their site and coverage, and their own records have the known errors."], "members": [{"member": "bare monoclinic HfO₂(-111)", "note": "1s of C in ZrCp(NMe2)3, bonded to 3 H and N, and to Hf of the surface; counted from free ZrCp(NMe2)3's C bonded to 3 H and N; its sort is unchecked against measurements", "HSE06": 0.2, "PBEsol": 0.07}, {"member": "fluorinated monoclinic HfO₂(-111), with 18.3 F per nm²", "note": "1s of C in ZrCp(NMe2)3, bonded to 3 H and N; counted from free ZrCp(NMe2)3's C bonded to 3 H and N; its own record has a doubt; its sort is unchecked against measurements", "r²SCAN": 1.4, "HSE06": 1.5, "PBEsol": 1.27}, {"member": "hydroxylated monoclinic HfO₂(-111), with 2.3 terminal OH and 2.3 bridging OH per nm²", "note": "1s of C in ZrCp(NMe2)3, bonded to 3 H and N; counted from free ZrCp(NMe2)3's C bonded to 3 H and N; its sort is unchecked against measurements", "r²SCAN": 0.06, "HSE06": 0.09, "PBEsol": 0.02}]}, {"quantity": "shift from free ZrCp(NMe2)3's C bonded to H, 2 C and Zr, in eV", "methods_and_checks": ["Plane-wave PAW DFT in VASP 6.6.1, as the difference of total energies with and without a core hole, corrected on a surface for the hole's periodic images. Each functional takes the same structure, which r²SCAN+rVV10 in our DFT code relaxed, mostly from a learned potential's proposal. Each element's binding energies are tied to one measured line, so the functionals' agreement on their size shows little, and it's their changes between members that test them. The runs have a frozen core, and on our test molecules r²SCAN's 2p shifts of Al, Si, P and S were on average 6 to 7% larger than all-electron PySCF's, by up to 0.6 eV, and some metals' were off by as large a share or more. A small shift whose initial- and final-state parts nearly cancel can be off by a larger one. A member with unlike atoms of an element gives the sort that its note names. Unless the quantity names an element, that atom can be of another element from one member to the next, as the one that binds comes first. Outside metals each face has its own zero, its vacuum level, so a change of binding energy between faces includes that of their potentials, and spectra wouldn't show it as it stands. Members can differ in their site and coverage, and their own records have the known errors."], "members": [{"member": "bare monoclinic HfO₂(-111)", "note": "1s of C in ZrCp(NMe2)3, bonded to H, 2 C and Zr; counted from free ZrCp(NMe2)3's C bonded to H, 2 C and Zr; its sort is unchecked against measurements", "r²SCAN": -0.07, "HSE06": -0.09, "PBEsol": -0.06}, {"member": "fluorinated monoclinic HfO₂(-111), with 18.3 F per nm²", "note": "1s of C in ZrCp(NMe2)3, bonded to H, 2 C and Zr; counted from free ZrCp(NMe2)3's C bonded to H, 2 C and Zr; its own record has a doubt; its sort is unchecked against measurements", "r²SCAN": 1.28, "HSE06": 1.31, "PBEsol": 1.21}, {"member": "hydroxylated monoclinic HfO₂(-111), with 2.3 terminal OH and 2.3 bridging OH per nm²", "note": "1s of C in ZrCp(NMe2)3, bonded to H, 2 C and Zr; counted from free ZrCp(NMe2)3's C bonded to H, 2 C and Zr; its sort is unchecked against measurements", "r²SCAN": 0.16, "HSE06": 0.18, "PBEsol": 0.13}], "agreement": {"margin": 0.1, "all methods": {"on_each_member's_sign": {"agree": 2, "disagree": 0, "too_close_to_tell": 1}, "on_each_pair's_order": {"agree": 3, "disagree": 0}}, "HSE06 against r²SCAN": {"on_each_member's_sign": {"agree": 2, "disagree": 0, "too_close_to_tell": 1}, "on_each_pair's_order": {"agree": 3, "disagree": 0}, "mean_difference": 0.01, "mean_absolute_difference_as_percent_of_the_mean_size": 4.6, "mean_absolute_difference_in_changes_between_members_as_percent_of_their_mean_size": 3.7}, "PBEsol against r²SCAN": {"on_each_member's_sign": {"agree": 2, "disagree": 0, "too_close_to_tell": 1}, "on_each_pair's_order": {"agree": 3, "disagree": 0}, "mean_difference": -0.03, "mean_absolute_difference_as_percent_of_the_mean_size": 7.3, "mean_absolute_difference_in_changes_between_members_as_percent_of_their_mean_size": 5.9}}}, {"quantity": "shift from the substrate's own line, of a surface atom that the species has changed, in eV", "methods_and_checks": ["Plane-wave PAW DFT in VASP 6.6.1, as the difference of total energies with and without a core hole, corrected on a surface for the hole's periodic images. Each functional takes the same structure, which r²SCAN+rVV10 in our DFT code relaxed, mostly from a learned potential's proposal. Each element's binding energies are tied to one measured line, so the functionals' agreement on their size shows little, and it's their changes between members that test them. The runs have a frozen core, and on our test molecules r²SCAN's 2p shifts of Al, Si, P and S were on average 6 to 7% larger than all-electron PySCF's, by up to 0.6 eV, and some metals' were off by as large a share or more. A small shift whose initial- and final-state parts nearly cancel can be off by a larger one. A member with unlike atoms of an element gives the sort that its note names. Unless the quantity names an element, that atom can be of another element from one member to the next, as the one that binds comes first. Outside metals each face has its own zero, its vacuum level, so a change of binding energy between faces includes that of their potentials, and spectra wouldn't show it as it stands. Members can differ in their site and coverage, and their own records have the known errors."], "members": [{"member": "bare monoclinic HfO₂(-111)", "note": "4f7/2 of surface Hf bonded to 6 O, and to N of the species; its sort is unchecked against measurements", "r²SCAN": -0.23, "HSE06": -0.23, "PBEsol": -0.22}, {"member": "fluorinated monoclinic HfO₂(-111), with 18.3 F per nm²", "note": "4f7/2 of surface Hf bonded to 5 F and O, and to N of the species; its own record has a doubt; its sort is unchecked against measurements. Its energy was slow to settle, probably as electrons drifted into a level that the hole pulls down, so every functional's value may include some or all of that transfer.", "r²SCAN": 1.49, "HSE06": 1.63, "PBEsol": 1.47}, {"member": "hydroxylated monoclinic HfO₂(-111), with 2.3 terminal OH and 2.3 bridging OH per nm²", "note": "4f7/2 of surface Hf bonded to 6 O, and to N of the species; its sort is unchecked against measurements", "r²SCAN": 0.09, "HSE06": 0.12, "PBEsol": 0.07}], "agreement": {"margin": 0.1, "all methods": {"on_each_member's_sign": {"agree": 2, "disagree": 0, "too_close_to_tell": 1}, "on_each_pair's_order": {"agree": 3, "disagree": 0}}, "HSE06 against r²SCAN": {"on_each_member's_sign": {"agree": 2, "disagree": 0, "too_close_to_tell": 1}, "on_each_pair's_order": {"agree": 3, "disagree": 0}, "mean_difference": 0.0567, "mean_absolute_difference_as_percent_of_the_mean_size": 9.4, "mean_absolute_difference_in_changes_between_members_as_percent_of_their_mean_size": 8.1}, "PBEsol against r²SCAN": {"on_each_member's_sign": {"agree": 2, "disagree": 0, "too_close_to_tell": 1}, "on_each_pair's_order": {"agree": 3, "disagree": 0}, "mean_difference": -0.01, "mean_absolute_difference_as_percent_of_the_mean_size": 2.8, "mean_absolute_difference_in_changes_between_members_as_percent_of_their_mean_size": 1.7}}}]}